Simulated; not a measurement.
{"formula": "K5TaO5", "space_group": "C2/c", "property": "refractive index and optical absorption", "method": {"name": "r²SCAN by independent particles, moved to HSE06's gap, without excitons, local fields, phonons or spin–orbit coupling", "program": "dft", "known_error": "In our tests on 54 crystals with direct gaps over 1.2 eV, it missed the refractive index measured below the gap by 3% on average, while Abbe numbers were about a quarter too high, and absorption near the edge was often only half the measured."}, "notes": ["The onsets share the error of HSE06's gap. In our tests on 35 oxides of early transition metals to which it gave over 4 eV, HSE06's gap was always wider than the measured one, mostly an edge of absorption, by 1.0 eV on average.", "The remaining notes are on the crystal's structure and ground state.", "In a wide-gap oxide of Ti, V, Nb, Ta, Mo or W, the gap in r²SCAN is typically 0 to 15% below the measured edge of absorption, by our tests."], "structure": {"cell": {"a": 6.88, "b": 11.465, "c": 10.866, "beta": 108.07}, "sites": [["K", "4e", 0, 0.0641, 0.25], ["K", "8f", 0.108, 0.138, 0.5433], ["K", "8f", 0.1274, 0.404, 0.0948], ["Ta", "4e", 0, 0.652, 0.25], ["O", "4e", 0, 0.8195, 0.25], ["O", "8f", 0.1539, 0.3508, 0.6205], ["O", "8f", 0.2179, 0.4327, 0.8714]], "relaxed_in": "r²SCAN", "starting_structure": "a calculated one from the Open Quantum Materials Database"}, "values": {"refractive_index_at_long_wavelengths": 1.7, "electronic_permittivity": 2.89, "refractive_index_at_589_nm": 1.73, "refractive_index_at_589_nm_by_polarisation": {"at 45° from a": 1.72, "along b": 1.72, "at 26° from c": 1.75}, "birefringence_at_long_wavelengths": 0.026, "birefringence_at_589_nm": 0.032, "abbe_number": 35, "onset_of_direct_absorption_at_1_per_μm_eV": 4.28, "onset_above_band_gap_eV": 0.14, "onset_of_direct_absorption_at_10_per_μm_eV": 5.4, "direct_absorption_at_589_nm_per_μm": 0, "efficiency_of_an_ideal_solar_cell_0.5_μm_thick_by_direct_absorption_percent": 0.0}, "ground_state": {"method": "r²SCAN", "program": "dft", "energy_above_hull_meV_per_atom": 0, "magnetic_order": "none"}, "notes_on_the_results": {"notes": ["Every transition is moved up by 0.95 eV, which makes the least direct gap 4.14 eV, as in HSE06. That is also its band gap, to within 0.02 eV.", "The transition across r²SCAN's least direct gap, at Γ, is weak: its Kane energy 2|p|²/m is 0.64 eV, as a mean over polarisations. That is summed over the 2 transitions within about 0.03 eV of the lowest. The first transition at that point whose mean Kane energy is 1 eV or more lies 2.74 eV higher.", "Some polarisation reaches 1 per μm at 4.17 eV, and at 4.71 eV all of them do, a spread of 0.53 eV. The first polarisation lies at 36° from c and the last along b, 90° apart.", "Up to 11 eV, the mean ε₂, smoothed by 0.1 eV, has peaks of 0.69 at 5.5 eV, 3.4 at 6.8 eV, 3.1 at 9.0 eV and 3.0 at 10.3 eV."]}, "run_times": {"this_property": ["HSE06 single point with band energies (22 atoms, 12 k-points, bands at 6 k-points): 14 s on 16 vCPUs (AMD EPYC).", "r²SCAN single point with independent-particle optics (22 atoms, 45 k-points, 178 bands, k·p interpolation between the k-points): 2.1 min on 4 vCPUs (Intel Xeon).", "r²SCAN single point with independent-particle optics (22 atoms, 45 k-points, 1 k-point for the optics, 49 empty bands): 46 s on 4 vCPUs (Intel Xeon).", "Together these used 15 vCPU-minutes."]}}